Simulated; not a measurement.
{"material": "amorphous Zr₃₆La₂₆Si₂₆Al₁₂ oxide", "nominal_atomic_percent": {"Al": 4.27, "La": 9.25, "O": 64.41, "Si": 9.25, "Zr": 12.81}, "how_its_cells_were_made": "The learned potential PET-MAD-S 1.6 cooled 6 melts of about 101 atoms (starting temperature 3700 to 4400 K) at 82 to 97 K/ps, with its pressure corrected to DFT's, to 45% of their starting temperature, and then to 300 K in a few ps. VASP, in r²SCAN+rVV10 without spin, then relaxed each glass's atoms and volume at 0 K. Springs kept the hot anions from pairing. So fast a quench leaves more disorder than a real glass has, and the composition may really crystallise or unmix.", "cells": 6, "density": {"method": "The volume that VASP's r²SCAN+rVV10 gave after the learned potential's quench.", "known_error": "It was 4% from the measured density (root mean square) in 45 oxide glasses and dense films.", "g_per_cm3": 4.76}, "thermal_conductivity": {"method": "Calculated by the harmonic theory of Allen and Feldman, in r²SCAN+rVV10 without spin, by our plane-wave PAW DFT code. That relaxed each cell's atoms again at its volume, to 0.003 eV/Å, and found its force constants by perturbation theory, at 500 eV and Γ. They were interpolated to 4×4×4 wavevectors, with the long-ranged forces of the Born charges. A mode's diffusivity sums its couplings to the others by the heat flux, and we gave that sum's delta function a Gaussian's standard deviation of 1.1 to 1.2 meV, which is four spacings of the lower half of the modes. The modes have Bose–Einstein statistics, and the structure is frozen at every temperature. Anharmonicity, the long free paths of sound waves, any electrons' heat and a film's interfaces are left out.", "known_error": "It usually reads low, and it failed its check on films. For about 55 bulk oxide glasses at room temperature, it gave a median 0.8 of the measured value, and 0.65 to 1.1 for eight in ten. About a quarter of those were measured as diffusivities, which we multiplied by our own heat capacities. For 19 oxide and nitride films the median was 0.8 too, but that range was 0.5 to 1.6, and it predicted the changes between one laboratory's films no better than assuming none. In–Zn and In–Ga–Zn oxides read 0.45 to 0.75, and no oxide of Hf or Zr could be checked. Other temperatures are nearly unchecked, and the cold values can be much lower still, as Si₃N₄'s was at 100 K.", "numerical_tests": "In tests on three to fourteen oxide cells each, other k-points, a higher cutoff or HSE06 moved the value at 300 K by under 2%. Twice the atoms moved Al₂O₃'s by 2%, and SiO₂'s by −1 ± 8%. VASP's force constants, with our own sum, agreed within 3% in two cells.", "cautions": ["Some of these results are doubtful; see the notes after them."], "at_300_k_w_per_m_k": 0.777, "its_standard_error_over_the_cells": 0.01, "by_cell_at_300_k_w_per_m_k": {"1": 0.825, "2": 0.746, "3": 0.788, "4": 0.787, "5": 0.793, "6": 0.725}, "thermal_diffusivity_at_300_k_mm2_per_s": 0.352, "by_temperature_w_per_m_k": {"100 K": 0.395, "150 K": 0.544, "200 K": 0.649, "250 K": 0.724, "300 K": 0.777, "400 K": 0.845, "500 K": 0.883, "600 K": 0.906}, "notes_on_the_results": {"cautions": ["In cell 3, some interpolated modes away from Γ are imaginary, and are left out."]}}, "minimum_thermal_conductivity": {"method": "Cahill and Pohl's formula, for comparison, with the speeds of sound from Voigt's averages of VASP's r²SCAN+rVV10 elastic constants. For those a learned potential proposed how the ions follow a strain.", "known_error": "For about 75 oxides and nitrides, the value at 300 K was a median 1.0 times the measured one, and 0.7 to 1.6 for eight in ten. Such cells' Young's moduli average about a fifth under the measured ones, so the speeds are probably a tenth low.", "longitudinal_and_transverse_speeds_km_per_s": [5.39, 2.8], "at_300_k_w_per_m_k": 0.95, "at_high_temperature_w_per_m_k": 1.1}, "thermodynamics": {"method": "Our harmonic sums over the same r²SCAN+rVV10 modes of our DFT code, at constant volume.", "known_error": "They weren't checked against measurements. They leave out anharmonicity, expansion, the glass transition and the configurational entropy.", "heat_capacity_j_per_g_k": {"100 K": 0.189, "150 K": 0.286, "200 K": 0.362, "250 K": 0.42, "300 K": 0.464, "400 K": 0.524, "500 K": 0.56, "600 K": 0.583}, "vibrational_entropy_at_300_k_j_per_k_and_mole_of_atoms": 18.7, "zero_point_energy_mev_per_atom": 76.3}, "vibrations": {"method": "Our sums over the same harmonic r²SCAN+rVV10 modes and Allen–Feldman diffusivities of our DFT code, with the cells pooled. A participation ratio is 1 where all atoms share a mode's energy equally.", "known_error": "They weren't checked against measurements. In four cells of various glasses, VASP's wavenumbers agreed within about 5 cm⁻¹ (root mean square). So small a cell describes the lowest band poorly, and overstates a localised mode's participation ratio.", "columns": ["per cent of the modes", "their mean diffusivity in mm²/s", "per cent of the conductivity at 300 K", "their mean participation ratio at Γ", "per cent of the infrared intensity at Γ, by the Born charges of every cell"], "by_wavenumber_per_cm": {"0 to 100": [8.5, 0.607, 20.3, 0.2, 1.2], "100 to 200": [17.0, 0.421, 27.1, 0.35, 6.5], "200 to 300": [16.2, 0.323, 18.4, 0.42, 11.8], "300 to 400": [14.0, 0.298, 13.2, 0.39, 14.8], "400 to 500": [12.5, 0.288, 9.8, 0.35, 18.5], "500 to 600": [10.0, 0.287, 6.6, 0.32, 11.2], "600 to 700": [6.2, 0.229, 2.7, 0.23, 7.0], "700 to 800": [3.9, 0.116, 0.7, 0.12, 5.3], "800 to 900": [3.8, 0.097, 0.4, 0.08, 7.3], "900 to 1000": [5.1, 0.132, 0.6, 0.11, 10.7], "1000 to 1100": [2.4, 0.135, 0.2, 0.07, 4.9], "1100 to 1200": [0.2, 0.026, 0.0, 0.02, 0.6], "1200 to 1300": [0.1, 0.059, 0.0, 0.02, 0.2]}}, "dielectric_response": {"method": "Perturbation theory in r²SCAN+rVV10 by our DFT code, on a shifted 2×2×2 mesh, with the ions' part from the harmonic modes at Γ. One soft mode can dominate that part in a cell, so these are medians over every cell.", "known_error": "These weren't themselves checked against measurements. In 356 oxide cells both constants were a median 2% above those of a method in VASP, whose static constant erred by about 25% against measured oxides. That one was 1.6 to 1.8 times too high for five of nine films with much La or Zr, and only 0.4 to 0.6 of the four highest measured constants, those of Nb₂O₅, SrTa₂O₆, LaLuO₃ and a bismuth borate.", "electronic_dielectric_constant": 3.67, "static_dielectric_constant": 16.5, "mean_born_charges_e": {"Al": 2.86, "La": 4.12, "O": -2.22, "Si": 3.4, "Zr": 4.77}}, "run_times": ["r²SCAN+rVV10 relaxation, perturbation theory with a field and Allen–Feldman sums in our DFT code, 6 runs (99 to 104 atoms): 462 to 786 s each on 16 vCPUs (AMD EPYC)."]}